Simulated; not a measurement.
{"series": "WSSe (Se–W–S from the bottom) on WSSe (S–W–Se from the bottom), parallel", "what_changes": "the biaxial strain", "about": "These values are gathered from the members' own records, and the series may have further members that aren't given here. A pair of members is compared in the methods that have both. The methods disagree on it if two put it in opposite orders, each by more than any stated margin, and it's otherwise too close to tell if one is within that margin. Signs are counted likewise. A percentage is null where the mean size is within the margin. Agreement between methods doesn't show that they're right.", "quantities": [{"quantity": "the size of the change in the potential's step between the two hollow stackings, in mV", "methods_and_checks": ["Plane-wave PAW DFT in VASP, for free-standing layers with static nuclei, each in its method's own structure. Any values in HSE06 or the RPA are instead single points on the r²SCAN+rVV10 structures. Each layer's type of structure is assumed, and it may never have been made in that form. r²SCAN+rVV10's steps are 10% off measured ones in bilayers and 20% in thicker stacks, for BN and dichalcogenides. It puts MoS₂'s above those of WS₂, MoSe₂ and WSe₂, where the one study of all four puts it lowest. Barriers, binding energies and gaps weren't checked against measurements, and the one wall's width that was is 51% too large. "], "members": [{"member": "−4% strain", "r²SCAN+rVV10": 43.3, "LDA": 54.2, "HSE06-D3(BJ)": 40.6}, {"member": "−2% strain", "r²SCAN+rVV10": 57.3, "LDA": 76.8, "HSE06-D3(BJ)": 53.7}, {"member": "0% strain", "r²SCAN+rVV10": 71.1, "LDA": 98.3, "HSE06-D3(BJ)": 66.3}, {"member": "+2% strain", "r²SCAN+rVV10": 85.1, "LDA": 119.2, "HSE06-D3(BJ)": 80.1}, {"member": "+4% strain", "r²SCAN+rVV10": 97.7, "LDA": 140.2, "HSE06-D3(BJ)": 92.0}], "agreement": {"margin": 1.0, "all methods": {"on_each_member's_sign": {"agree": 5, "disagree": 0}, "on_each_pair's_order": {"agree": 10, "disagree": 0}}, "LDA against r²SCAN+rVV10": {"on_each_member's_sign": {"agree": 5, "disagree": 0}, "on_each_pair's_order": {"agree": 10, "disagree": 0}, "mean_difference": 26.8, "mean_absolute_difference_as_percent_of_the_mean_size": 37.9, "mean_absolute_difference_in_changes_between_members_as_percent_of_their_mean_size": 57.0}, "HSE06-D3(BJ) against r²SCAN+rVV10": {"on_each_member's_sign": {"agree": 5, "disagree": 0}, "on_each_pair's_order": {"agree": 10, "disagree": 0}, "mean_difference": -4.36, "mean_absolute_difference_as_percent_of_the_mean_size": 6.1, "mean_absolute_difference_in_changes_between_members_as_percent_of_their_mean_size": 5.4}}}, {"quantity": "the barrier to sliding out of the lower hollow, in meV per cell"}, {"quantity": "the binding energy, in meV/Å²"}, {"quantity": "the spacing in the lower hollow, in Å", "methods_and_checks": ["Plane-wave PAW DFT in VASP, for free-standing layers with static nuclei, each in its method's own structure. Any values in HSE06 or the RPA are instead single points on the r²SCAN+rVV10 structures. Each layer's type of structure is assumed, and it may never have been made in that form. r²SCAN+rVV10's steps are 10% off measured ones in bilayers and 20% in thicker stacks, for BN and dichalcogenides. It puts MoS₂'s above those of WS₂, MoSe₂ and WSe₂, where the one study of all four puts it lowest. Barriers, binding energies and gaps weren't checked against measurements, and the one wall's width that was is 51% too large. "], "members": [{"member": "−4% strain", "r²SCAN+rVV10": 3.384, "LDA": 3.211}, {"member": "−2% strain", "r²SCAN+rVV10": 3.359, "LDA": 3.174}, {"member": "0% strain", "r²SCAN+rVV10": 3.334, "LDA": 3.136}, {"member": "+2% strain", "r²SCAN+rVV10": 3.3, "LDA": 3.097}, {"member": "+4% strain", "r²SCAN+rVV10": 3.277, "LDA": 3.053}], "agreement": {"margin": 0.005, "all methods": {"on_each_member's_sign": {"agree": 5, "disagree": 0}, "on_each_pair's_order": {"agree": 10, "disagree": 0}}, "LDA against r²SCAN+rVV10": {"on_each_member's_sign": {"agree": 5, "disagree": 0}, "on_each_pair's_order": {"agree": 10, "disagree": 0}, "mean_difference": -0.197, "mean_absolute_difference_as_percent_of_the_mean_size": 5.9, "mean_absolute_difference_in_changes_between_members_as_percent_of_their_mean_size": 44.0}}}, {"quantity": "the gap in the hollow that is lower in r²SCAN+rVV10, in eV", "methods_and_checks": ["Plane-wave PAW DFT in VASP, for free-standing layers with static nuclei, each in its method's own structure. Any values in HSE06 or the RPA are instead single points on the r²SCAN+rVV10 structures. Each layer's type of structure is assumed, and it may never have been made in that form. r²SCAN+rVV10's steps are 10% off measured ones in bilayers and 20% in thicker stacks, for BN and dichalcogenides. It puts MoS₂'s above those of WS₂, MoSe₂ and WSe₂, where the one study of all four puts it lowest. Barriers, binding energies and gaps weren't checked against measurements, and the one wall's width that was is 51% too large. "], "members": [{"member": "−4% strain", "r²SCAN+rVV10": 1.565, "LDA": 1.314, "HSE06": 1.947}, {"member": "−2% strain", "r²SCAN+rVV10": 1.671, "LDA": 1.431, "HSE06": 2.051}, {"member": "0% strain", "r²SCAN+rVV10": 1.607, "LDA": 1.423, "HSE06": 2.027}, {"member": "+2% strain", "r²SCAN+rVV10": 1.165, "LDA": 1.197, "HSE06": 1.52}, {"member": "+4% strain", "r²SCAN+rVV10": 0.759, "LDA": 0.753, "HSE06": 1.086}], "agreement": {"margin": 0.02, "all methods": {"on_each_member's_sign": {"agree": 5, "disagree": 0}, "on_each_pair's_order": {"agree": 8}}, "LDA against r²SCAN+rVV10": {"on_each_member's_sign": {"agree": 5, "disagree": 0}, "on_each_pair's_order": {"agree": 9, "disagree": 0, "too_close_to_tell": 1}, "mean_difference": -0.13, "mean_absolute_difference_as_percent_of_the_mean_size": 10.5, "mean_absolute_difference_in_changes_between_members_as_percent_of_their_mean_size": 35.3}, "HSE06 against r²SCAN+rVV10": {"on_each_member's_sign": {"agree": 5, "disagree": 0}, "on_each_pair's_order": {"agree": 10, "disagree": 0}, "mean_difference": 0.373, "mean_absolute_difference_as_percent_of_the_mean_size": 27.5, "mean_absolute_difference_in_changes_between_members_as_percent_of_their_mean_size": 9.4}}}, {"quantity": "a lone shear wall's width in the continuum model, in nm", "methods_and_checks": ["Plane-wave PAW DFT in VASP, for free-standing layers with static nuclei, each in its method's own structure. Any values in HSE06 or the RPA are instead single points on the r²SCAN+rVV10 structures. Each layer's type of structure is assumed, and it may never have been made in that form. r²SCAN+rVV10's steps are 10% off measured ones in bilayers and 20% in thicker stacks, for BN and dichalcogenides. It puts MoS₂'s above those of WS₂, MoSe₂ and WSe₂, where the one study of all four puts it lowest. Barriers, binding energies and gaps weren't checked against measurements, and the one wall's width that was is 51% too large. "], "members": [{"member": "−4% strain", "r²SCAN+rVV10": 5.61, "LDA": 5.02}, {"member": "−2% strain", "r²SCAN+rVV10": 5.15, "LDA": 4.56}, {"member": "0% strain", "LDA": 4.15}, {"member": "+2% strain", "r²SCAN+rVV10": 4.36, "LDA": 3.77}, {"member": "+4% strain", "r²SCAN+rVV10": 4.02, "LDA": 3.45}]}]}